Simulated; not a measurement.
{"material": "amorphous Hf₃₁Zr₂₉La₂₁Nb₁₉ oxide", "nominal_atomic_percent": {"Hf": 10.37, "La": 7.02, "Nb": 6.35, "O": 66.56, "Zr": 9.7}, "how_its_cells_were_made": "The learned potential PET-MAD-S 1.6 cooled 6 melts of about 101 atoms (starting temperature 4200 to 4500 K) at 93 to 99 K/ps, with its pressure corrected to DFT's, to 45% of their starting temperature, and then to 300 K in a few ps. VASP, in r²SCAN+rVV10 without spin, then relaxed each glass's atoms and volume at 0 K. Springs kept the hot anions from pairing. So fast a quench leaves more disorder than a real glass has, and the composition may really crystallise or unmix.", "cell": "Number 3 of 6. One cell's values scatter about the glass's.", "atoms_in_the_cell": {"Hf": 11, "La": 6, "Nb": 6, "O": 66, "Zr": 10}, "structure": {"method": "A learned potential's quench, last relaxed in r²SCAN+rVV10 by our DFT code.", "cubic_cell_side_angstrom": 10.977, "positions_angstrom": {"Hf": [[3.25, 2.23, 5.45], [0.31, 2.28, 6.75], [9.56, 2.28, 9.52], [8.24, 3.92, 1.78], [9.95, 6.64, 3.64], [5.33, 10.82, 5.87], [1.15, 4.62, 10.34], [5.16, 1.27, 2.62], [5.72, 6.44, 0.79], [8.26, 5.53, 9.62], [0.9, 7.28, 7.28]], "La": [[8.05, 7.96, 6.31], [5.39, 2.89, 10.44], [0.23, 2.47, 3.08], [7.03, 9.77, 9.43], [6.16, 5.03, 4.44], [2.1, 9.92, 4.91]], "Nb": [[8.35, 1.54, 4.51], [3.4, 3.86, 2.24], [6.55, 2.43, 7.25], [3.3, 4.41, 8.05], [7.91, 0.81, 1.08], [4.23, 9.04, 1.18]], "O": [[1.69, 3.88, 1.38], [3.7, 4.29, 5.95], [0.14, 7.82, 9.02], [6.66, 2.46, 1.5], [0.97, 6.35, 3.74], [2.73, 8.76, 2.58], [10.43, 0.99, 8.06], [9.28, 2.1, 1.61], [5.88, 7.71, 2.48], [10.72, 7.72, 1.92], [5.06, 3.28, 8.12], [0.48, 2.58, 10.34], [6.75, 9.62, 5.04], [0.9, 0.54, 1.73], [10.66, 9.46, 10.92], [7.41, 3.82, 6.44], [8.42, 10.01, 1.7], [6.34, 8.32, 7.84], [7.49, 2.09, 8.82], [8.91, 0.55, 10.44], [9.75, 2.64, 5.36], [3.07, 3.9, 9.87], [0.88, 9.27, 7.06], [5.25, 1.97, 5.85], [2.25, 3.36, 3.93], [5.66, 8.46, 10.97], [3.72, 1.31, 9.82], [0.25, 9.28, 3.82], [8.53, 5.96, 7.72], [1.24, 1.35, 5.18], [1.53, 0.04, 9.38], [6.94, 5.37, 2.06], [3.34, 5.62, 3.22], [7.8, 3.15, 3.71], [6.31, 0.45, 0.19], [1.57, 5.39, 8.37], [9.85, 4.9, 2.52], [8.51, 5.65, 4.77], [8.42, 7.22, 10.64], [4.0, 0.62, 4.19], [3.67, 1.99, 1.39], [3.2, 10.21, 0.26], [3.59, 8.82, 8.46], [10.27, 5.38, 10.13], [4.58, 4.65, 1.07], [2.2, 2.77, 7.27], [9.96, 3.51, 7.96], [1.33, 6.4, 0.3], [3.76, 7.11, 0.93], [0.51, 4.36, 5.83], [7.07, 0.61, 3.2], [2.54, 6.92, 6.14], [5.94, 6.78, 5.73], [8.95, 9.44, 8.13], [7.5, 0.97, 6.1], [4.28, 5.92, 8.14], [10.44, 6.8, 5.99], [6.34, 5.38, 10.16], [5.17, 10.2, 2.36], [3.25, 0.43, 6.63], [4.74, 3.1, 3.5], [5.55, 0.1, 7.88], [8.6, 8.12, 3.75], [9.69, 0.52, 3.69], [8.43, 3.7, 10.66], [4.22, 9.16, 5.72]], "Zr": [[7.01, 9.19, 3.13], [4.62, 7.66, 7.07], [10.56, 9.95, 2.17], [2.06, 1.12, 10.98], [3.43, 10.76, 8.5], [2.04, 6.99, 2.11], [10.44, 7.4, 10.89], [10.76, 9.92, 8.79], [2.14, 5.26, 4.98], [9.44, 4.77, 6.33]]}}, "density": {"method": "The volume that VASP's r²SCAN+rVV10 gave after the learned potential's quench.", "known_error": "It was 4% from the measured density (root mean square) in 45 oxide glasses and dense films.", "g_per_cm3": 6.68}, "thermal_conductivity": {"method": "Calculated by the harmonic theory of Allen and Feldman, in r²SCAN+rVV10 without spin, by our plane-wave PAW DFT code. That relaxed the cell's atoms again at its volume, to 0.003 eV/Å, and found its force constants by perturbation theory, at 500 eV and Γ. They were interpolated to 4×4×4 wavevectors, with the long-ranged forces of the Born charges. A mode's diffusivity sums its couplings to the others by the heat flux, and we gave that sum's delta function a Gaussian's standard deviation of 1.1 meV, which is four spacings of the lower half of the modes. The modes have Bose–Einstein statistics, and the structure is frozen at every temperature. Anharmonicity, the long free paths of sound waves, any electrons' heat and a film's interfaces are left out.", "known_error": "It usually reads low, and it failed its check on films. For about 55 bulk oxide glasses at room temperature, it gave a median 0.8 of the measured value, and 0.65 to 1.1 for eight in ten. About a quarter of those were measured as diffusivities, which we multiplied by our own heat capacities. For 19 oxide and nitride films the median was 0.8 too, but that range was 0.5 to 1.6, and it predicted the changes between one laboratory's films no better than assuming none. In–Zn and In–Ga–Zn oxides read 0.45 to 0.75, and no oxide of Hf or Zr could be checked. Other temperatures are nearly unchecked, and the cold values can be much lower still, as Si₃N₄'s was at 100 K.", "cautions": ["Some of these results are doubtful; see the notes after them."], "at_300_k_w_per_m_k": 0.842, "along_x_y_and_z_at_300_k_w_per_m_k": [0.832, 0.916, 0.78], "by_temperature_w_per_m_k": {"100 K": 0.438, "150 K": 0.593, "200 K": 0.706, "250 K": 0.786, "300 K": 0.842, "400 K": 0.913, "500 K": 0.952, "600 K": 0.975}, "notes_on_the_results": {"cautions": ["In this cell, some interpolated modes away from Γ are imaginary, and are left out."]}}, "dielectric_response": {"method": "Perturbation theory in r²SCAN+rVV10 by our DFT code, on a shifted 2×2×2 mesh, with the ions' part from the harmonic modes at Γ. One soft mode can dominate that part in a cell.", "known_error": "These weren't themselves checked against measurements. In 356 oxide cells both constants were a median 2% above those of a method in VASP, whose static constant erred by about 25% against measured oxides. That one was 1.6 to 1.8 times too high for five of nine films with much La or Zr, and only 0.4 to 0.6 of the four highest measured constants, those of Nb₂O₅, SrTa₂O₆, LaLuO₃ and a bismuth borate.", "electronic_dielectric_constant": 4.48, "static_dielectric_constant": 27.7, "mean_born_charges_e": {"Hf": 5.07, "La": 4.36, "Nb": 5.7, "O": -2.55, "Zr": 5.19}}, "run_times": ["r²SCAN+rVV10 relaxation, perturbation theory with a field and Allen–Feldman sums in our DFT code (99 atoms): 677 s on 16 vCPUs (AMD EPYC)."]}